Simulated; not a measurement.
{"formula": "RaUSi2O8", "space_group": "Cmcm", "property": "relaxed structure and formation energy", "method": {"name": "r²SCAN", "program": "dft", "known_error": "On compounds of Pa to Cm in our tests, with or without rVV10, it missed over 50 measured formation enthalpies by 0.07 to 0.08 eV per atom and 147 volumes by 2.2% on average."}, "notes": ["DFT took every step of the relaxation. No distortion of lower symmetry was looked for, except any that an order of spins or orbitals brings, so the crystal may be unstable against one.", "The values with spin–orbit coupling rest on a further run, with no atom moved. All the others leave it out. With Pa to Cm we haven't tested the coupling's effect on the formation energy against measurement, and it can differ much between functionals and between programs.", "The hull is built from a list of measured and predicted phases of these elements, in the same method. Most of those were relaxed by a learned potential and then loosely by DFT, which in a few left the potential's cell as it was.", "In our tests the cohesive energies of Th to Cm missed by up to 1 eV per atom.", "A label such as O1 counts that element's sites, in the structure's order.", "The formation energy is relative to bcc Ra, α-U, diamond Si and O₂ molecules.", "Our list of phases has no other structure of this formula, so none was compared.", "Nearly all the compounds of Ra from which the hull is built are copies of like elements' compounds, so a missing competing phase is likelier than usual.", "Radium and uranium have no stable isotopes, so this crystal is radioactive.", "Where empty 5f levels set the gap, that in r²SCAN can be far narrower than a hybrid functional's, and we haven't tested it against measurement.", "With spin–orbit coupling a gap in r²SCAN is usually too narrow, so it needn't be nearer the real one than the gap without."], "values": {"formation_energy_eV_per_atom": -3.222, "energy_above_hull_meV_per_atom": 0, "cohesive_energy_eV_per_atom": 6.47, "band_gap_eV": 2.74, "gap_is_direct": false, "least_direct_gap_eV": 2.77, "density_g_per_cm3": 5.89, "volume_Å3_per_atom": 15.22, "magnetic_order": "none", "formation_energy_with_spin_orbit_eV_per_atom": -3.234, "band_gap_with_spin_orbit_eV": 2.49, "least_direct_gap_with_spin_orbit_eV": 2.5, "dimensions_of_bonding": 3, "is_polar": false, "nearest_neighbours_Å": {"Si–O": 1.6, "U–O": 1.81, "Ra–O": 2.97}, "neighbours": {"Ra": "15 O at 2.97 to 3.84 Å", "U": "6 O (1 at 1.81, 1 at 1.83 and 4 at 2.26 Å, the nearest two 180° apart) [UO₆ octahedron, uneven bonds, angles 82 to 98°]", "Si": "4 O (1 at 1.60 and 3 at 1.62 Å) [SiO₄ tetrahedron]", "O1": "2 Si at 1.60 Å (180° apart)", "O2": "1 U at 1.81 Å and 1 Ra at 3.73 Å", "O3": "1 U at 1.83 Å and 2 Ra at 3.03 Å", "O4": "2 Si at 1.62 Å (165° apart) and 2 Ra at 3.36 Å", "O5": "1 Si at 1.62 Å, 1 U at 2.26 Å and 2 Ra at 2.97 and 3.25 Å"}, "shortest_distances_of_other_pairs_Å": {"Si–Si": 3.21, "U–Si": 3.65, "Ra–Si": 3.83}, "lowest_mixture_of_other_formulas": [{"formula": "SiO2", "space_group": "P3_221", "share_of_atoms": 0.5, "formation_energy_eV_per_atom": -3.021, "structure_is_from": "the Materials Project"}, {"formula": "RaUO4", "space_group": "Pbcm", "share_of_atoms": 0.5, "formation_energy_eV_per_atom": -3.393, "structure_is_by_analogy": true}], "energy_above_that_mixture_meV_per_atom": -15}, "structure": {"cell": {"a": 5.742, "b": 16.644, "c": 7.647}, "sites": [["Ra", "4c", 0, 0.2877, 0.25], ["U", "4c", 0, 0.6201, 0.25], ["Si", "8f", 0, 0.0945, 0.5403], ["O", "4a", 0, 0, 0], ["O", "4c", 0, 0.5117, 0.25], ["O", "4c", 0, 0.7303, 0.25], ["O", "4c", 0, 0.8931, 0.25], ["O", "16h", 0.229, 0.1382, 0.0385]], "relaxed_in": "r²SCAN", "before_relaxation": {"source": "a guess, made by putting other elements into another crystal's structure, with its cell estimated from like compounds, by learned potentials and a fit to DFT's volumes", "space_group": "Cmcm", "cell": {"a": 5.717, "b": 16.617, "c": 7.68}, "sites": [["Ra", "4c", 0, 0.2946, 0.25], ["U", "4c", 0, 0.6219, 0.25], ["Si", "8f", 0, 0.0951, 0.5407], ["O", "4a", 0, 0, 0], ["O", "4c", 0, 0.5115, 0.25], ["O", "4c", 0, 0.7335, 0.25], ["O", "4c", 0, 0.8937, 0.25], ["O", "16h", 0.2321, 0.1395, 0.036]]}}, "notes_on_the_results": {"notes": ["Through its 15 O, Ra shares faces with 4 Ra and 4 U, edges with 2 Ra and 6 Si, and corners with 2 Ra and 1 U. Through its 6 O, U shares faces with 4 Ra, and corners with 1 Ra and 4 Si. Through its 4 O, Si shares edges with 3 Ra, and corners with 2 U and 2 Si (Si–O–Si 165 to 180°).", "The relaxed crystal is itself among the listed phases, one built by analogy with a form of BaUSi₂O₈.", "No moments survive from a start with parallel spins.", "The band gap is indirect, from the zone-boundary point k = (0.5, 0.5, 0) to Γ. The least direct gap lies at the zone-boundary point k = (0.5, 0.5, 0). Here k is in the reciprocal axes of the conventional cell."]}, "run_times": {"relaxation_and_ground_state": ["r²SCAN single point, 2 runs (24 atoms, 24 k-points): 26 s and 39 s (spin-polarised) on 4 vCPUs.", "r²SCAN single point (24 atoms, 120 k-points): 15 s on 16 vCPUs (Intel Xeon).", "r²SCAN relaxation (24 atoms, 24 k-points, 10 steps): 66 s on 16 vCPUs (Intel Xeon).", "r²SCAN single point with band energies (24 atoms, 24 k-points, bands at 50 k-points): 24 s on 16 vCPUs (Intel Xeon).", "r²SCAN single point with band energies (24 atoms, 24 k-points, bands at 20 k-points): 54 s on 4 vCPUs (Intel Xeon).", "r²SCAN+SOC single point with band energies, 2 runs (24 atoms, 24 k-points): 73 s (bands at 11 k-points) and 13 min (with a search for the band edges over many further k-points) on 16 vCPUs (Intel Xeon).", "Together these used 4.3 vCPU-hours."]}}